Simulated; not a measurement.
{"material": "amorphous Ge₄₀Se₃₉S₂₁", "nominal_atomic_percent": {"Ge": 40.0, "S": 21.0, "Se": 39.0}, "how_its_cells_were_made": "A learned potential (a NEP) cooled 6 melts of about 100 atoms (starting temperature 1200 K) at 0.7 K/ps, under 0.3 GPa, and another, PET-MAD, annealed them. VASP, in r²SCAN+rVV10 without spin, then relaxed each glass's atoms and volume at 0 K. The melts were cooled under a load, which was chosen to bring six trial glasses near their measured densities. So fast a quench leaves more disorder than a real glass has, and the composition may really crystallise or unmix.", "cell": "Number 6 of 6. One cell's values scatter about the glass's.", "atoms_in_the_cell": {"Ge": 40, "S": 21, "Se": 39}, "structure": {"method": "A learned potential's quench, last relaxed in r²SCAN+rVV10 by our DFT code.", "cubic_cell_side_angstrom": 13.991, "positions_angstrom": {"Ge": [[6.86, 13.99, 9.88], [11.85, 3.23, 2.4], [8.77, 13.8, 5.7], [11.4, 6.29, 10.65], [5.89, 3.81, 5.08], [6.1, 3.02, 1.59], [0.24, 7.21, 12.99], [3.97, 0.83, 7.51], [8.08, 5.6, 10.73], [10.58, 6.27, 0.52], [2.8, 12.94, 3.98], [8.8, 12.31, 12.19], [11.31, 1.87, 5.4], [13.18, 0.59, 10.74], [2.92, 10.51, 13.07], [12.74, 10.47, 3.9], [1.21, 12.89, 12.29], [6.15, 12.78, 4.51], [6.15, 6.7, 2.59], [9.24, 11.35, 8.64], [4.64, 7.33, 10.76], [13.21, 4.78, 4.31], [7.07, 13.82, 0.7], [13.31, 13.39, 3.38], [10.62, 2.94, 13.06], [13.95, 3.86, 10.93], [1.67, 1.02, 8.78], [12.98, 4.09, 7.66], [7.76, 2.27, 5.89], [1.84, 10.08, 5.69], [3.85, 7.56, 0.1], [6.27, 2.15, 11.48], [5.59, 4.11, 8.6], [10.35, 9.2, 6.1], [2.7, 8.19, 8.29], [7.49, 9.87, 3.94], [4.56, 10.35, 2.45], [13.58, 7.68, 6.58], [0.36, 4.62, 0.98], [9.29, 8.95, 11.47]], "S": [[9.4, 10.37, 13.17], [0.96, 3.26, 8.76], [10.71, 9.63, 3.94], [5.43, 10.4, 4.69], [4.89, 9.63, 13.24], [13.22, 12.19, 5.26], [8.19, 7.19, 12.32], [9.99, 4.11, 1.35], [7.96, 3.78, 12.0], [1.26, 0.47, 3.22], [9.21, 13.96, 13.61], [4.12, 7.71, 2.56], [11.53, 5.16, 12.59], [2.32, 10.82, 3.35], [13.37, 5.89, 9.79], [4.62, 13.34, 2.77], [11.45, 0.79, 3.29], [11.45, 8.45, 11.11], [9.83, 5.46, 9.35], [13.39, 2.66, 5.57], [11.08, 10.79, 7.47]], "Se": [[4.45, 3.18, 3.3], [2.62, 12.63, 0.16], [11.78, 2.43, 10.44], [7.85, 1.65, 2.33], [11.3, 7.12, 6.71], [8.09, 9.45, 9.51], [13.02, 6.62, 1.31], [1.57, 1.15, 11.34], [4.28, 9.45, 9.49], [6.55, 12.25, 11.66], [9.74, 3.59, 5.08], [1.66, 8.89, 0.39], [0.16, 8.55, 4.34], [7.02, 5.86, 4.59], [13.77, 13.48, 8.73], [1.85, 5.27, 13.31], [7.66, 8.46, 2.04], [5.24, 1.72, 13.76], [2.74, 6.24, 9.58], [4.45, 3.55, 10.58], [7.48, 2.73, 8.29], [3.28, 8.06, 6.02], [7.53, 12.45, 7.41], [6.5, 6.31, 9.06], [12.85, 13.21, 12.64], [6.42, 5.25, 0.72], [8.04, 8.9, 6.08], [0.41, 9.12, 8.28], [1.92, 11.07, 10.97], [10.26, 12.66, 10.31], [13.13, 2.61, 0.33], [3.22, 12.7, 6.29], [12.92, 11.62, 1.83], [0.7, 5.61, 6.44], [1.31, 4.32, 3.07], [8.12, 11.94, 3.09], [10.7, 0.48, 7.14], [4.23, 4.4, 6.72], [4.47, 13.54, 9.5]]}}, "density": {"method": "The volume that VASP's r²SCAN+rVV10 gave after the learned potential's quench.", "known_error": "It was about 4% under the measured density in 32 chalcogenide glasses and films.", "g_per_cm3": 4.04}, "thermal_conductivity": {"method": "Calculated by the harmonic theory of Allen and Feldman, in r²SCAN+rVV10 without spin, by our plane-wave PAW DFT code. That relaxed the cell's atoms again at its volume, to 0.003 eV/Å, and found its force constants by perturbation theory, at 300 eV and Γ. They were interpolated to 4×4×4 wavevectors, with the long-ranged forces of the Born charges. A mode's diffusivity sums its couplings to the others by the heat flux, and we gave that sum's delta function a Gaussian's standard deviation of 0.47 meV, which is four spacings of the lower half of the modes. The modes have Bose–Einstein statistics, and the structure is frozen at every temperature. Anharmonicity, the long free paths of sound waves, any electrons' heat and a film's interfaces are left out.", "known_error": "It usually reads low, and it failed its check on changes. For about 35 chalcogenide glasses and films at room temperature, it gave a median of about 0.75 of the measured value, and 0.6 to 1.15 for eight in ten. Most bulk selenides read about 0.7, as did Ge₂Sb₂Te₅, the best-measured film, while one laboratory's films and two Te-rich glasses mostly read high. It followed the changes among bulk Ge–Ga–Se glasses, but among like tellurides it did worse than assuming none. Other temperatures are unchecked, and many such glasses soften or crystallise below 600 K.", "at_300_k_w_per_m_k": 0.19, "along_x_y_and_z_at_300_k_w_per_m_k": [0.176, 0.225, 0.169], "by_temperature_w_per_m_k": {"100 K": 0.163, "150 K": 0.178, "200 K": 0.184, "250 K": 0.188, "300 K": 0.19, "400 K": 0.192, "500 K": 0.193, "600 K": 0.194}}, "dielectric_response": {"method": "Perturbation theory in r²SCAN+rVV10 by our DFT code, on one shifted k-point, with the ions' part from the harmonic modes at Γ. One soft mode can dominate that part in a cell.", "known_error": "These weren't checked against measurements, and defect levels in a quenched cell's gap can inflate them. In 99 chalcogenide cells the electronic constant was a median 6% above that of a method in VASP, and the static one 9%.", "electronic_dielectric_constant": 7.26, "static_dielectric_constant": 15.1, "mean_born_charges_e": {"Ge": 2.4, "S": -1.83, "Se": -1.48}}, "run_times": ["r²SCAN+rVV10 relaxation, perturbation theory with a field and Allen–Feldman sums in our DFT code (100 atoms): 856 s on 16 vCPUs (AMD EPYC)."]}